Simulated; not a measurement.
{"formula": "K2Se2O7", "space_group": "C2/c", "property": "Seebeck coefficient against doping and temperature", "of": {"carriers": "holes"}, "method": {"name": "Boltzmann equation at a constant relaxation time, on HSE06's bands with spin–orbit coupling, as our own script fitted them to its levels and r²SCAN's", "program": "The DFT code and BoltzTraP2 26.3.1", "known_error": "In our only tests with gaps over 1 eV in r²SCAN, on three oxides and TiCoSb, whose gaps reach 2.2 eV, it fell short of all 14 measured coefficients, typically by a third."}, "notes": ["BoltzTraP2 interpolated the bands from 65 k-points that symmetry leaves distinct, and misses further points near the edges by about 1 meV.", "Each mass is that of one parabolic band with as many holes and the same conductivity or Seebeck coefficient.", "The values without an axis are for grains of all orientations side by side. In so low a symmetry the axes are the conductivity's principal ones, which are found anew at each doping and temperature.", "While one sign of carrier conducts, the coefficient depends on how the relaxation time changes with energy, and not on its length. The second set of values has scattering in proportion to the density of states, which in doped crystals missed measurements by more, nearly always falling short, and sometimes had the wrong sign.", "Doping only moves the Fermi level in the static crystal's bands, which is crude at 10²¹ per cm³. Phonon drag and polarons are left out, and whether the crystal can be so doped or so heated isn't calculated.", "The remaining notes are on the crystal's structure and ground state.", "The gap in r²SCAN is typically 20 to 30% too narrow, by our tests."], "caution": "Some of these results are doubtful; see the notes after them.", "values": {"net_doping_per_cm3": [1e+18, 1e+19, 1e+20, 1e+21], "seebeck_coefficient_microvolt_per_K": {"300 K": [780, 582, 383, 187], "600 K": [842, 643, 445, 247], "900 K": [868, 669, 471, 272]}, "seebeck_coefficient_with_scattering_by_density_of_states_microvolt_per_K": {"300 K": [760, 561, 363, 169], "600 K": [852, 653, 455, 261], "900 K": [889, 691, 493, 296]}, "seebeck_coefficient_by_axis_microvolt_per_K": {"best conducting": {"300 K": [768, 569, 371, 174], "600 K": [837, 639, 441, 244], "900 K": [868, 669, 471, 272]}, "second": {"300 K": [797, 599, 401, 205], "600 K": [850, 651, 453, 254], "900 K": [869, 670, 472, 272]}, "third": {"300 K": [805, 606, 408, 204], "600 K": [833, 635, 436, 235], "900 K": [865, 667, 469, 270]}}, "conductivity_over_relaxation_time_1e18_per_ohm_m_s": {"300 K": [0.0011, 0.011, 0.11, 0.98], "600 K": [0.00065, 0.0065, 0.065, 0.61], "900 K": [0.00049, 0.0049, 0.049, 0.47]}, "conductivity_over_relaxation_time_by_axis_1e18_per_ohm_m_s": {"best conducting": {"300 K": [0.002, 0.02, 0.2, 1.7], "600 K": [0.0011, 0.011, 0.11, 1.0], "900 K": [0.00081, 0.0081, 0.081, 0.77]}, "second": {"300 K": [0.0011, 0.011, 0.11, 1.0], "600 K": [0.00073, 0.0073, 0.072, 0.69], "900 K": [0.00055, 0.0055, 0.055, 0.53]}, "third": {"300 K": [0.00023, 0.0023, 0.023, 0.22], "600 K": [0.00014, 0.0014, 0.014, 0.13], "900 K": [0.0001, 0.001, 0.01, 0.095]}}, "fermi_level_below_the_valence_band_top_eV": {"300 K": [-0.2, -0.14, -0.08, -0.01], "600 K": [-0.44, -0.32, -0.2, -0.07], "900 K": [-0.69, -0.51, -0.33, -0.14]}, "conductivity_mass_in_electron_masses": {"300 K": [25, 25, 25, 29], "600 K": [43, 43, 43, 46], "900 K": [58, 58, 58, 60]}, "seebeck_mass_in_electron_masses": {"300 K": [9.2, 9.2, 9.1, 8.6], "600 K": [7.4, 7.4, 7.4, 7.1], "900 K": [6.0, 6.0, 6.0, 5.8]}, "highest_power_factor_over_relaxation_time_1e10_W_per_m_K2_s": {"300 K": 3.4, "600 K": 3.7, "900 K": 3.5}, "doping_at_that_power_factor_per_cm3": {"300 K": 9e+20, "600 K": 1e+21, "900 K": 1e+21}, "seebeck_coefficient_at_that_power_factor_microvolt_per_K": {"300 K": 193, "600 K": 247, "900 K": 272}, "gap_of_these_bands_eV": 5.34}, "structure": {"cell": {"a": 12.833, "b": 7.536, "c": 7.499, "beta": 93.84}, "sites": [["K", "8f", 0.1454, 0.1469, 0.3668], ["Se", "8f", 0.1064, 0.321, 0.8717], ["O", "4e", 0, 0.5655, 0.25], ["O", "8f", 0.0557, 0.1988, 0.0216], ["O", "8f", 0.1632, 0.2001, 0.7279], ["O", "8f", 0.174, 0.4889, 0.9462]], "relaxed_in": "r²SCAN", "starting_structure": "a calculated one from the Materials Project"}, "ground_state": {"method": "r²SCAN", "program": "dft", "energy_above_hull_meV_per_atom": 0, "magnetic_order": "none"}, "notes_on_the_results": {"notes": ["The holes are so heavy that they may hop rather than move in bands, which the calculation assumes.", "The bands are r²SCAN's, corrected by a fit to HSE06's own levels at 38 k-points. Near the edges the fit misses a point that is left out of it by about 2 meV, on average.", "The bands have a gap of 5.34 eV, against a gap of 4.03 eV in r²SCAN with spin–orbit coupling.", "Within 0.3 eV of their top, the valence bands have maxima at the zone-boundary point k = (0.5, 0.5, 0) (one valley), at a point near k = (0, 0.67, 0) (2 valleys, 0.05 eV lower), at the zone-boundary point k = (0.5, 0.5, −0.5) (one valley, 0.06 eV lower), at the zone-boundary point k = (0.5, 0.5, 0) (one valley, 0.10 eV lower) and further off at other points. Here k is in the reciprocal axes of the conventional cell. Valleys with a barrier of under 15 meV between them count as one.", "The highest power factor is sought among the dopings of 10¹⁷ to 10²¹ per cm³ that give the coefficient the carriers' own sign, and leave the Fermi level within 0.5 eV of the gap. At 600 and 900 K it is still rising at one of those limits.", "The remaining notes are on the crystal's structure and ground state.", "Learned potentials relaxed some other structures of this formula and put them higher, and DFT didn't calculate them, so one may still be lower."]}, "run_times": {"this_property": ["r²SCAN+SOC single point with band energies, 4 runs (22 atoms, 3×3×3 k-mesh): from 11 s (bands at 8 k-points) to 88 s (bands at 66 k-points) on 16 vCPUs, summing to 2.4 min.", "Gaussian-process model of a hybrid's correction to the bands, 3 runs: 1 to 2 s each on 4 vCPUs (AMD EPYC), summing to 4 s.", "HSE06+SOC single point with band energies, 5 runs (22 atoms, 18 k-points, bands at 6 k-points, light settings): 54 s to 1.8 min each on 32 vCPUs, summing to 6.2 min.", "BoltzTraP2, band interpolation and Boltzmann transport (22 atoms, 19 bands, 65 irreducible k-points): 5 s on 4 vCPUs (AMD EPYC).", "BoltzTraP2, band interpolation and search for valleys (22 atoms, 19 bands, 65 irreducible k-points): 2 s on 4 vCPUs (AMD EPYC).", "Together these used 4.0 vCPU-hours."]}}